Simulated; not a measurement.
{"formula": "La12Fe6In", "space_group": "Im-3", "property": "Bader charges", "method": {"name": "r²SCAN, with Bader's analysis of the density", "program": "our DFT code", "known_error": "In our tests on over 100 crystals, our DFT code's and VASP's mean charges of an element differed by 0.01 e in the median, and by about 0.3 e at most, in perchlorates, where our DFT code's match a calculation with all the electrons."}, "notes": ["Sites are numbered by element in the order of the structure's list, and are given only where an element's atoms differ by 0.05 e or more.", "A range is over the atoms of one site, which the magnetic order or its distortion makes unlike.", "A Bader charge is not an oxidation state: in a salt it's usually smaller, and in an alloy it also counts how the atoms share the space.", "Our own script averages the atoms' charges, and gives any maximum of the density on a bond between two like atoms of a non-metal or metalloid to those atoms.", "Electrons between the atoms, as in an electride, count as an atom's unless the density has a maximum there.", "The remaining notes are on the crystal's structure and ground state.", "r²SCAN puts the magnetic metals Cr, Fe and Co too low in energy beside many of their compounds, so one that has been made can seem unstable, most of all where that element is among its competing phases.", "r²SCAN can give a metal moments that are too large, or that the real one lacks, and can choose the wrong order."], "caution": "The crystal's structure or ground state is in some doubt; see the notes after the results.", "structure": {"cell": {"a": 10.318}, "sites": [["La", "24g", 0, 0.1951, 0.2998], ["Fe", "12e", 0.1079, 0, 0.5], ["In", "2a", 0, 0, 0]], "relaxed_in": "r²SCAN", "starting_structure": "a guess, made by putting other elements into a known structure and scaling its cell"}, "values": {"mean_charges_e": {"La": 0.8, "Fe": -1.22, "In": -1.86}, "charges_of_unlike_sites_e": {"La": {"from": 0.76, "to": 0.83}}, "mean_basin_volumes_Å3": {"La": 29.3, "Fe": 24.5, "In": 46.0}, "electrons_outside_the_atoms_per_formula_unit": 0.4}, "ground_state": {"method": "r²SCAN", "program": "our DFT code", "energy_above_hull_meV_per_atom": 148, "magnetic_order": "antiferromagnetic", "kind_of_order_is_decided_in_this_method": false}, "notes_on_the_results": {"notes": ["The density has maxima away from the nuclei, whose 0.40 electrons per formula unit belong to no atom.", "The remaining notes are on the crystal's structure and ground state.", "The magnetic order is undecided, since the lowest states are too close to rank with confidence.", "A non-collinear magnetic order, of which none was calculated, is likely to be lower.", "In its magnetic order, a distortion strains the crystal by up to 1.1% and shifts atoms by up to 0.05 Å, which is averaged out in the structure that is given."]}, "run_times": {"this_property": ["Our DFT code, r²SCAN single point with Bader charges (38 atoms, 108 k-points, spin-polarised): 17 min on 16 vCPUs (Intel Xeon)."]}}